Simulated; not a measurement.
{"formula": "Mn3Ni4Sn", "space_group": "R-3m", "property": "magnetic ground state among collinear orders", "method": {"name": "r²SCAN", "program": "dft", "known_error": "On metals of V to Ni other than oxides and halides in our tests, it told rightly whether a magnet has a net moment or is an antiferromagnet in 82 of 96, made strong magnets' net moments 14% too large on average, and gave moments to 13 of 22 that have no magnetic order. Its competing phases and elements may have used any of our builds. Put on one zero, their energies agreed within 0.13 meV per atom in nine of ten, but about one magnetic run in fifty ended in another state."}, "notes": ["The moments are spins alone, and a site's is that within a sphere whose radius is about 0.4 of its atom's shortest bond.", "A label such as Mn1 counts that element's sites, in the structure's order.", "The values with spin–orbit coupling rest on a further run, with no atom moved and the spins started along c. All the others leave it out.", "Plain r²SCAN's moments in the antiferromagnetic metals that we tested were about right where the measured ones are large, but 1 to 2 μB too high where those are about 2 μB or less. Plain r²SCAN also gives moments, small or large, to many metals that have no magnetic order.", "r²SCAN's large moments on Mn made several metals' volumes over 5% too large in our tests."], "caution": "Some of these results are doubtful; see the notes after them.", "structure": {"cell": {"a": 4.162, "c": 20.936}, "sites": [["Mn", "3a", 0, 0, 0], ["Mn", "6c", 0, 0, 0.2516], ["Ni", "6c", 0, 0, 0.1173], ["Ni", "6c", 0, 0, 0.3721], ["Sn", "3b", 0, 0, 0.5]], "relaxed_in": "r²SCAN", "starting_structure": "a calculated one from the Materials Project"}, "values": {"magnetic_order": "antiferromagnetic", "kind_of_order_is_decided_in_this_method": false, "net_moment_μB_per_formula_unit": 0.0, "site_moments_μB": {"Mn1": [3.73, -3.73], "Mn2": [3.76, -3.76], "Ni1": [0.51, -0.51], "Ni2": [0.94, -0.94]}, "with_spin_orbit": {"sizes_of_spin_moments_μB": {"Mn": 3.74, "Ni": {"from": 0.5, "to": 0.94}}}, "without_it_on_the_same_k_points": {"sizes_of_spin_moments_μB": {"Mn": 3.75, "Ni": {"from": 0.5, "to": 0.94}}}, "list_of_orders": [{"order": "the ground state's order (spins opposed in none of the Mn1–Mn2 pairs at 2.95 Å and all of the Mn2–Mn2 pairs at 4.28 Å)", "energy_meV_per_magnetic_atom": -0.4}, {"order": "parallel spins", "energy_meV_per_magnetic_atom": 0}, {"order": "spins opposed in 1/6 of the Mn1–Mn2 pairs at 2.95 Å and 1/3 of the Mn2–Mn2 pairs at 4.28 Å", "energy_meV_per_magnetic_atom": 35}, {"order": "spins opposed in all of the Mn1–Mn2 pairs at 2.95 Å and none of the Mn2–Mn2 pairs at 4.28 Å", "energy_meV_per_magnetic_atom": 59}]}, "ground_state": {"method": "r²SCAN", "program": "dft", "energy_above_hull_meV_per_atom": 28}, "notes_on_the_results": {"notes": ["By their coarse meshes of k-points, the list's energies can be several meV off.", "The magnetic order is undecided, since the lowest states are too close to rank with confidence. One of them has a net moment of 14.1 μB per formula unit, and the values are for another. Spins are parallel out to 2.57 Å, and opposed in all of the Mn2–Ni1 pairs at 2.81 Å and in none of the Ni2–Ni2 pairs at 2.90 Å.", "This is the lowest state found from 12 collinear starts. The list's distances and energies, per Mn or Ni atom, are from rougher runs with fewer k-points, on the structure relaxed from parallel spins. With the two compared states relaxed and with the full k-points, this state lies 1.9 meV per Mn or Ni atom below parallel spins. The list leaves out further states, from +45 up."]}}